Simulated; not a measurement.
{"formula": "CuMnCl5", "space_group": "C2/c", "property": "orbital make-up of the electronic states", "method": {"name": "r²SCAN+U+rVV10 (U = 3 eV on Cu and 1.7 eV on Mn), with Löwdin's projections of the states", "program": "our DFT code", "known_error": "In our tests on eleven compounds of Cr to Ni, VASP's U, which acts on other orbitals than our DFT code's, gave the d states 1 to 9 points more of the valence edge, in one made the lowest empty state another band's, and moved the d states' centre up by up to 0.4 eV and the anion's p down by up to 0.6 in the five where those were compared, while another choice of orbitals often changes a share by 10 to 60% of itself."}, "notes": ["Our DFT code projects the states on free atoms' orbitals, made orthogonal by Löwdin's method, and our own script averages over energy, so counts and shares are approximate.", "A shell's centre is the mean energy of the middle 80% of its filled states, over all its element's atoms, and its marks are the means around their 10% and 90% points. Its count includes its share of the bonds, so a formally empty shell has one too.", "Energies are from the valence-band top, and states are counted down to −12 eV, or −17 for Cl 3p. A shell may have gaps between its marks, so its centre is a mean and needn't be a level. Weight in a distant band can pull a mark far out, and the centre too.", "The U lowers the filled states of the shell that it acts on and raises the empty ones, so these figures depend on its size.", "The shares of the highest filled and the lowest empty state are means over any states that are degenerate with them. Those within 0.3 eV can differ, since a flatter band nearby can outweigh that state.", "The rest of the states lies in shells that aren't named, such as most elements' outer s, or in no orbital, as between the atoms. Most metals' empty p shells aren't projected on, so their neighbours' counts and shares take in part of that weight.", "The remaining notes are on the crystal's structure and ground state.", "In our tests on five chlorides and bromides, the gap in r²SCAN with a U was up to 1.5 eV too narrow.", "r²SCAN+U+rVV10 can choose the wrong magnetic order, or give one to a crystal that really has none.", "Where Cu is beyond divalent, the gap and the moments can be false: r²SCAN with a U gave both to LaCuO₃, whose films are paramagnetic metals (Wang et al., arXiv:2504.07369, 2025)."], "caution": "The crystal's structure or ground state is in some doubt; see the notes after the results.", "values": {"filled_shells": {"Cu 3d": {"electrons_per_atom": 9.3, "centre_eV": -4.03, "lower_mark_eV": -5.6, "upper_mark_eV": -2.1}, "Mn 3d": {"electrons_per_atom": 5.1, "centre_eV": -4.14, "lower_mark_eV": -5.3, "upper_mark_eV": -1.8}, "Cl 3p": {"electrons_per_atom": 5.5, "centre_eV": -2.66, "lower_mark_eV": -4.9, "upper_mark_eV": -1.1}}, "shares_within_0.3_eV_of_the_valence_band_top_percent": {"Cl 3p": 71, "Mn 3d": 26, "Cu 3d": 1, "the rest": 1}, "shares_within_0.3_eV_of_the_conduction_band_bottom_percent": {"Cl 3p": 61, "Mn 3d": 34, "Cu 3d": 2, "the rest": 2}, "shares_of_the_highest_filled_state_percent": {"Cl 3p": 71, "Mn 3d": 25, "Cu 3d": 2, "the rest": 1}, "shares_of_the_lowest_empty_state_percent": {"Cl 3p": 60, "Mn 3d": 37, "Cu 3d": 1, "the rest": 2}, "other_spins_edge_below_the_valence_band_top_eV": 0.81, "other_spins_edge_above_the_conduction_band_bottom_eV": 2.78, "top_and_bottom_have_opposite_spins": false}, "structure": {"cell": {"a": 6.565, "b": 11.577, "c": 8.913, "beta": 110.61}, "sites": [["Cu", "4e", 0, 0.2317, 0.25], ["Mn", "4c", 0.25, 0.25, 0], ["Cl", "4e", 0, 0.8342, 0.25], ["Cl", "8f", 0.0361, 0.3591, 0.4472], ["Cl", "8f", 0.1654, 0.1013, 0.1382]], "relaxed_in": "r²SCAN+U+rVV10 (U = 3 eV on Cu and 1.7 eV on Mn)", "starting_structure": "a calculated one from the Alexandria database"}, "ground_state": {"method": "r²SCAN+U+rVV10", "program": "our DFT code", "energy_above_hull_meV_per_atom": 60, "magnetic_order": "ferrimagnetic", "kind_of_order_is_decided_in_this_method": false}, "notes_on_the_results": {"notes": ["The remaining notes are on the crystal's structure and ground state.", "The magnetic order is undecided, since the lowest states are too close to rank with confidence.", "The electrons with a U may settle in several states, and this is the lowest that a search found in this cell."]}, "run_times": {"this_property": ["Our DFT code, r²SCAN+U+rVV10 single point with density of states (14 atoms, 245 k-points, 700-point k-mesh for the density of states, spin-polarised): 2.3 min on 16 vCPUs (Intel Xeon)."]}}